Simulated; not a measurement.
{"material": "amorphous B₅₀Y₂₉Mg₁₂Ti₉ oxide", "family": "silicate glasses and oxynitrides", "design": {"base": "B", "second": "Mg", "second_percent": 12, "third": "Ti", "third_percent": 9, "fourth": "Y", "fourth_percent": 29, "nitrogen": 0}, "nominal_atomic_percent": {"B": 20.12, "Mg": 4.83, "O": 59.76, "Ti": 3.62, "Y": 11.67}, "method": "One cell of this glass, which learned potentials quenched from the melt and DFT then relaxed. One cell's values scatter about the glass's. Springs kept the hot anions from pairing. So fast a quench leaves more disorder than a real glass has, and the composition may really crystallise or unmix. VASP then calculated the cells in r²SCAN+rVV10 at one k-point, without spin. A cell counts as relaxed if no force is over 0.15 eV/Å. A learned potential proposes how the ions follow a strain or a field, and directions in which it slides are pinned. That can leave one cell's modulus a fifth too high. The moduli are Voigt's averages, an upper bound. Neighbours are counted within 1.32 times the cation's usual distance to its three nearest anions, and their means are over the cations. The mean bond length averages each kind of bond's median. The formation energy is from the elements' crystals and molecules, whose runs had their own cutoff and k-meshes, with no correction. The electrons' responses are plain r²SCAN's. The spectrum is of independent electrons on a finer mesh, with the empty bands raised by HSE06's shift. Tauc's line is fitted where α is 30,000 to 100,000 per cm, and no gap is given where it ends well below the cells' lowest transitions. The index is at 633 nm, from ε∞ in a finite field, with that spectrum's dispersion.", "check_against_measurements": {"summary": "Against measurements on dense films and bulk glasses of oxides and oxynitrides, this method's mean error, and its root-mean-square error in a change, were: density 1% low and 5% (45 cases); Young's modulus 18% low and 21% (29 cases); index 1% high and 3% (34 cases); dielectric constant κ 3% low and 37% (76 cases); Tauc gap 13% low and 23% (31 cases, and 1 with no value). Over amorphous materials of all sorts, they were 1% high and 2% for 50 bond lengths, and 1% high and 13% for 53 coordination numbers. No formation energy or thermal conductivity was compared.", "properties": {"density": {"bar": "met", "least_change_taken_as_resolved": "12%"}, "Young's modulus": {"bar": "missed, with an error in a change of 21% (23% among films), against a bar of 11% and 64% for predicting no change", "least_change_taken_as_resolved": "26%"}, "refractive index": {"bar": "missed, with an error in a change of 4.1% among films, against a bar of 3.5% and 19% for predicting no change", "least_change_taken_as_resolved": "7%"}, "dielectric constant κ": {"bar": "missed, with an error in a change of 37% (45% among films), against a bar of 15% and 90% for predicting no change", "least_change_taken_as_resolved": "57%"}, "Tauc gap": {"bar": "missed, with an error in a change of 23%, against a bar of 9% and 39% for predicting no change", "least_change_taken_as_resolved": "26%"}, "mean bond length": {"bar": "missed, with an error in a change of 2.7% among films, against a bar of 2% and 22% for predicting no change", "least_change_taken_as_resolved": "4%"}, "mean coordination number": {"bar": "missed, with an error in a change of 13% (15% among films), against a bar of 10% and 69% for predicting no change", "least_change_taken_as_resolved": "17%"}}}, "atoms_in_the_cell": {"B": 20, "Mg": 4, "O": 60, "Ti": 4, "Y": 12}, "density_g_per_cm3": 3.719, "youngs_modulus_gpa": 87.907, "mean_coordination": 4.775, "mean_bond_length_angstrom": 1.942, "formation_energy_ev_per_atom": -3.102, "static_dielectric_constant": 11.982, "refractive_index": 1.815, "tauc_gap_ev": 4.705, "bulk_modulus_gpa": 89.048, "shear_modulus_gpa": 32.912, "electronic_dielectric_constant": 3.219, "hse06_gap_between_levels_at_gamma_ev": 4.412, "failures": [], "structure_from_the_learned_potential": {"cubic_cell_side_angstrom": 10.432, "positions_angstrom": {"B": [[9.677, 7.731, 6.205], [8.481, 6.697, 3.253], [2.316, 0.495, 3.354], [6.226, 3.613, 3.325], [8.442, 4.328, 2.307], [5.565, 7.722, 8.471], [10.429, 2.866, 5.015], [0.721, 5.252, 8.927], [7.565, 0.113, 4.33], [7.416, 6.845, 6.24], [3.23, 7.745, 3.608], [1.522, 7.817, 10.043], [8.067, 7.292, 0.178], [8.73, 5.821, 9.489], [2.021, 1.822, 0.03], [3.234, 9.163, 1.832], [8.113, 2.315, 4.858], [2.436, 5.644, 0.345], [3.861, 9.126, 7.196], [6.613, 5.434, 8.04]], "Mg": [[9.368, 4.668, 6.769], [0.377, 3.815, 0.595], [5.141, 1.329, 3.844], [4.39, 0.745, 0.819]], "O": [[9.415, 0.251, 0.701], [2.848, 0.918, 9.923], [2.47, 8.216, 2.561], [8.332, 0.483, 8.466], [6.405, 1.816, 7.46], [10.027, 5.211, 9.762], [8.048, 5.223, 8.389], [6.671, 5.684, 6.567], [8.78, 6.639, 6.149], [2.242, 2.483, 1.251], [6.273, 10.157, 4.54], [7.613, 2.734, 10.073], [5.947, 0.621, 1.974], [2.507, 7.024, 0.13], [3.074, 1.328, 4.086], [8.944, 5.341, 3.089], [6.986, 2.383, 3.832], [9.625, 7.478, 3.244], [8.838, 7.335, 9.43], [5.979, 4.46, 4.435], [0.713, 0.281, 7.91], [0.713, 1.933, 5.751], [2.453, 2.712, 7.617], [0.381, 4.194, 5.14], [3.776, 5.15, 6.256], [7.891, 3.282, 5.938], [2.731, 8.987, 6.461], [0.855, 2.264, 9.859], [7.207, 7.03, 3.438], [0.739, 8.598, 0.437], [8.123, 0.895, 5.355], [6.683, 7.909, 6.019], [5.937, 4.142, 8.122], [4.929, 2.422, 10.265], [0.612, 5.378, 7.596], [7.862, 5.896, 0.295], [1.253, 7.889, 8.706], [4.764, 2.446, 5.753], [4.542, 8.075, 3.692], [8.256, 10.202, 3.212], [2.884, 0.06, 2.131], [4.561, 10.255, 7.346], [1.565, 5.183, 1.485], [9.371, 2.544, 4.219], [9.635, 2.957, 7.851], [2.708, 6.867, 4.496], [6.351, 8.743, 8.71], [1.93, 4.976, 9.529], [3.797, 5.049, 0.728], [9.271, 3.468, 1.709], [4.947, 3.193, 2.679], [7.824, 8.301, 0.985], [0.497, 7.542, 5.723], [5.876, 6.391, 8.808], [4.32, 7.876, 7.741], [7.046, 4.124, 2.194], [4.32, 9.025, 1.091], [2.61, 4.33, 3.6], [9.295, 8.936, 6.697], [1.101, 10.395, 3.699]], "Ti": [[6.057, 3.56, 6.268], [7.964, 2.209, 8.409], [0.794, 2.056, 7.944], [3.261, 3.823, 2.035]], "Y": [[10.148, 9.358, 2.205], [5.906, 4.258, 0.063], [0.864, 5.83, 3.553], [4.292, 1.806, 8.317], [2.75, 3.277, 5.502], [5.087, 6.363, 4.981], [6.856, 10.006, 6.974], [7.935, 1.552, 1.541], [2.297, 6.75, 7.004], [9.818, 9.437, 9.249], [6.246, 8.907, 2.441], [0.811, 9.931, 5.884]]}}, "structure_relaxed_by_dft": {"cubic_cell_side_angstrom": 10.417, "positions_angstrom": {"B": [[9.677, 7.7, 6.189], [8.458, 6.691, 3.259], [2.292, 0.497, 3.339], [6.203, 3.613, 3.321], [8.428, 4.328, 2.298], [5.552, 7.692, 8.469], [10.407, 2.868, 4.992], [0.727, 5.237, 8.912], [7.558, 0.122, 4.333], [7.411, 6.834, 6.232], [3.232, 7.741, 3.62], [1.552, 7.822, 10.02], [8.092, 7.282, 0.198], [8.727, 5.799, 9.488], [1.999, 1.816, 0.027], [3.212, 9.141, 1.823], [8.096, 2.329, 4.847], [2.461, 5.649, 0.34], [3.858, 9.11, 7.175], [6.595, 5.412, 8.036]], "Mg": [[9.347, 4.66, 6.751], [0.387, 3.809, 0.614], [5.122, 1.323, 3.844], [4.376, 0.739, 0.81]], "O": [[9.408, 0.267, 0.685], [2.834, 0.919, 9.902], [2.458, 8.196, 2.575], [8.321, 0.465, 8.46], [6.415, 1.806, 7.442], [10.022, 5.185, 9.755], [8.03, 5.208, 8.387], [6.647, 5.683, 6.569], [8.772, 6.61, 6.141], [2.208, 2.478, 1.258], [6.263, 10.152, 4.541], [7.591, 2.716, 10.07], [5.923, 0.627, 1.977], [2.543, 7.031, 0.125], [3.06, 1.321, 4.082], [8.93, 5.338, 3.089], [6.954, 2.384, 3.838], [9.595, 7.483, 3.257], [8.849, 7.317, 9.424], [5.958, 4.466, 4.429], [0.723, 0.28, 7.89], [0.703, 1.937, 5.735], [2.447, 2.702, 7.594], [0.368, 4.2, 5.129], [3.777, 5.125, 6.254], [7.886, 3.315, 5.91], [2.723, 8.982, 6.443], [0.84, 2.278, 9.833], [7.176, 7.012, 3.446], [0.774, 8.606, 0.433], [8.116, 0.908, 5.358], [6.692, 7.909, 6.003], [5.926, 4.115, 8.11], [4.907, 2.423, 10.253], [0.6, 5.366, 7.579], [7.866, 5.884, 0.313], [1.264, 7.877, 8.685], [4.752, 2.435, 5.754], [4.543, 8.09, 3.702], [8.246, 10.192, 3.211], [2.861, 0.059, 2.116], [4.564, 10.238, 7.345], [1.569, 5.19, 1.475], [9.352, 2.548, 4.189], [9.607, 2.952, 7.82], [2.733, 6.849, 4.514], [6.35, 8.706, 8.712], [1.952, 4.996, 9.497], [3.81, 5.047, 0.735], [9.255, 3.467, 1.696], [4.92, 3.197, 2.679], [7.872, 8.293, 1.013], [0.508, 7.504, 5.693], [5.848, 6.356, 8.818], [4.325, 7.846, 7.702], [7.029, 4.12, 2.189], [4.309, 9.003, 1.092], [2.587, 4.336, 3.597], [9.3, 8.908, 6.692], [1.072, 10.39, 3.686]], "Ti": [[6.044, 3.562, 6.25], [7.957, 2.196, 8.408], [0.785, 2.057, 7.922], [3.238, 3.817, 2.033]], "Y": [[10.119, 9.344, 2.18], [5.902, 4.256, 0.073], [0.863, 5.845, 3.565], [4.296, 1.813, 8.293], [2.743, 3.265, 5.481], [5.078, 6.372, 4.981], [6.856, 9.986, 6.972], [7.926, 1.545, 1.546], [2.299, 6.726, 6.995], [9.826, 9.423, 9.224], [6.239, 8.898, 2.439], [0.807, 9.927, 5.866]]}}, "run_times": ["melt and quench on the learned potential PET-MAD-S 1.6 (with VASP's single points, to correct its pressure), 6 runs (99 to 102 atoms): 5,230 to 7,485 s each on 4 vCPUs (AMD EPYC).", "r²SCAN+rVV10 relaxation in VASP, 6 runs (99 to 102 atoms): 316 to 1,251 s each on 16 vCPUs (AMD EPYC).", "r²SCAN response to a field in VASP, 4 runs (99 to 102 atoms): 980 to 2,741 s each on 16 vCPUs (AMD EPYC).", "r²SCAN+rVV10 force constants in VASP, 4 runs (99 to 102 atoms): 330 to 739 s each on 16 vCPUs (AMD EPYC, Intel Xeon).", "r²SCAN+rVV10 elastic constants in VASP, 6 runs (99 to 102 atoms): 673 to 1,253 s each on 16 vCPUs (AMD EPYC).", "HSE06 levels in VASP, 4 runs (99 to 102 atoms): 224 to 325 s each on 16 vCPUs (AMD EPYC).", "r²SCAN optical spectrum in VASP, 4 runs (99 to 102 atoms): 298 to 660 s each on 16 vCPUs (AMD EPYC, Intel Xeon)."]}